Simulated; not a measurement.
{"formula": "TaCo3", "space_group": "R-3m", "property": "optical response and colour of a metal", "method": {"name": "r²SCAN", "program": "dft", "known_error": "In our tests on 21 metals, its reflectance near 633 nm missed the measured one by 4 percentage points in the median, but by 19 to 28 in copper, TiN and AuAl₂, and in an earlier test by 38 in VN."}, "notes": ["The spectrum is that of independent particles, without local fields or spin–orbit coupling. The free electrons' damping isn't calculated, but taken as 0.1 eV. The transitions between bands are smeared by 0.1 eV, and their lifetimes, which would smooth peaks and dips, are left out.", "A reflectance is a flat surface's at normal incidence, and the colour is that of its mirror reflection in daylight. They and ε are means over polarisations. The film is free-standing and has that mean ε, and the sunlight is AM1.5G. The sphere is far smaller than the wavelength, and a value for a range is a mean over photon energy.", "These are the figures of the magnetic order that is given, and can change much with that order. The plasma energy and colour can be far off if the moments are false.", "The lowest plasmon is taken as the first energy at which ε₁ rises through zero with an ε₂ under 2, or under 5 if that zero is sharp. The strongest peak of energy loss can lie far higher. Over 8 eV ε₁ often grazes zero, so the plasmon can be many eV wide, and another zero could have counted. Its energy hasn't been tested against measurement.", "The remaining notes are on the crystal's structure and ground state.", "r²SCAN puts the magnetic metals Cr, Fe and Co too low in energy beside many of their compounds, so one that has been made can seem unstable, most of all where that element is among its competing phases.", "r²SCAN can give a metal moments that are too large, or that the real one lacks, and can choose the wrong order."], "values": {"unscreened_plasma_energy_of_free_electrons_eV": 2.87, "least_unscreened_plasma_energy_over_polarisations_eV": 2.67, "polarisation_of_plasmon_and_onset": "none, as they are those of the mean ε", "lowest_plasmon_eV": 10.91, "interband_onset_eV": null, "reflectance_percent": {"450 nm": 63, "550 nm": 61, "633 nm": 57, "650 nm": 58}, "permittivity_at_633_nm": {"ε1": 18, "ε2": 33}, "interband_ε2": {"0.5 eV": 49, "0.75 eV": 32, "1 eV": 25, "1.25 eV": 30, "1.5 eV": 31, "2 eV": 34, "3 eV": 30, "5 eV": 11}, "colour_CIELAB": {"L*": 82, "a*": -2, "b*": -3, "C*": 3}, "sunlight_absorbed_by_an_opaque_piece_percent": 41, "daylight_through_a_10_nm_film_percent": 10, "width_of_hyperbolic_range_eV": 0.0, "absorption_of_a_small_sphere_in_water_um2_per_um3": {"400 to 700 nm": 6.7, "700 to 1350 nm": 2.7}, "mean_interband_ε2_from_800_to_2500_nm": 31}, "structure": {"cell": {"a": 5.13, "c": 18.709}, "sites": [["Ta", "3a", 0, 0, 0], ["Ta", "6c", 0, 0, 0.218], ["Co", "9e", 0.5, 0, 0], ["Co", "18h", 0.1753, 0.8247, 0.1102]], "relaxed_in": "r²SCAN", "starting_structure": "a measured one from the Crystallography Open Database"}, "ground_state": {"method": "r²SCAN", "program": "dft", "energy_above_hull_meV_per_atom": 21, "magnetic_order": "ferromagnetic"}, "notes_on_the_results": {"notes": ["The free electrons' plasma energy is 2.87 eV (3.0 across c and 2.7 along c). The mean ε₁ first rises through zero at 0.62 eV, but with an ε₂ of 43 that is too damped to count as a plasmon. The lowest zero that is sharp, or has little loss, is the plasmon at 10.91 eV.", "Up to 8 eV, the mean ε₂ of the transitions between bands has a local peak of 43 at 2.4 eV. It is already over 1 at 0.3 eV, the lowest energy that is looked at, so no onset is given. A clear window, in which it stays under 1 just above the plasmon, is looked for only where the plasmon lies under 5 eV.", "The absorption of a small sphere of it in water has no strong, clear peak between 0.5 and 5 eV, but rises to 47 μm² per μm³ by 5 eV. The sphere's plasmon needs ε₁ near −3.5 and a small ε₂.", "From 2.55 eV to 2.77 eV, ε₁ is negative for one polarisation and positive for another, and that is the widest of several such stretches. But to count as hyperbolic it has to be larger in size than ε₂ in both, and no such range is 0.05 eV wide. Within that stretch it comes nearest at 2.65 eV, where ε is −3.6 + 41i across c and 2.7 + 30i along c."]}, "run_times": {"this_property": ["r²SCAN single point with independent-particle optics (12 atoms, 784 k-points, 107 empty bands, spin-polarised): 23 min on 16 vCPUs (AMD EPYC)."]}}